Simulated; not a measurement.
{"formula": "Ag5Zn4Al", "space_group": "P4/mmm", "property": "Bader charges", "method": {"name": "r²SCAN, with Bader's analysis of the density", "program": "our DFT code", "known_error": "In our tests on over 100 crystals, our DFT code's and VASP's mean charges of an element differed by 0.01 e in the median, and by about 0.3 e at most, in perchlorates, where our DFT code's match a calculation with all the electrons."}, "notes": ["Sites are numbered by element in the order of the structure's list, and are given only where an element's atoms differ by 0.05 e or more.", "A Bader charge is not an oxidation state: in a salt it's usually smaller, and in an alloy it also counts how the atoms share the space.", "Our own script averages the atoms' charges, and gives any maximum of the density on a bond between two like atoms of a non-metal or metalloid to those atoms.", "Electrons between the atoms, as in an electride, count as an atom's unless the density has a maximum there."], "structure": {"cell": {"a": 3.176, "c": 15.458}, "sites": [["Ag", "1a", 0, 0, 0], ["Ag", "2g", 0, 0, 0.1986], ["Ag", "2g", 0, 0, 0.3981], ["Zn", "2h", 0.5, 0.5, 0.0989], ["Zn", "2h", 0.5, 0.5, 0.2963], ["Al", "1d", 0.5, 0.5, 0.5]], "relaxed_in": "r²SCAN", "starting_structure": "a calculated one, made by putting other elements into a structure from the Materials Project or the Crystallography Open Database and relaxing it with the learned potential PET-OMat"}, "values": {"mean_charges_e": {"Ag": -0.48, "Zn": 0.3, "Al": 1.19}, "charges_of_unlike_sites_e": {"Ag1": -0.31, "Ag2": -0.31, "Ag3": -0.74}, "mean_basin_volumes_Å3": {"Ag": 18.6, "Zn": 13.1, "Al": 10.5}}, "ground_state": {"method": "r²SCAN", "program": "our DFT code", "energy_above_hull_meV_per_atom": 26, "magnetic_order": "none"}, "run_times": {"this_property": ["Our DFT code, r²SCAN single point with Bader charges (10 atoms, 512 k-points): 20 s on 4 vCPUs (AMD EPYC)."]}}